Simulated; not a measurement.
{"formula": "TiNb14Al", "space_group": "P4/mmm", "property": "magnetic ground state among collinear orders", "method": {"name": "r²SCAN", "program": "dft", "known_error": "On metals with no moment on V to Ni or in an f shell in our tests, it told rightly whether a magnet has a net moment or is an antiferromagnet in 4 of 7, gave moments to 7 of 18 that have no magnetic order, and made weak magnets' moments several times too large. Its competing phases and elements may have used any of our builds. Put on one zero, their energies agreed within 0.13 meV per atom in nine of ten, but about one magnetic run in fifty ended in another state."}, "structure": {"cell": {"a": 6.6, "c": 6.558}, "sites": [["Ti", "1a", 0, 0, 0], ["Nb", "1b", 0, 0, 0.5], ["Nb", "1d", 0.5, 0.5, 0.5], ["Nb", "2e", 0, 0.5, 0.5], ["Nb", "2f", 0, 0.5, 0], ["Nb", "8r", 0.2483, 0.2483, 0.2543], ["Al", "1c", 0.5, 0.5, 0]], "relaxed_in": "r²SCAN", "starting_structure": "a calculated one from the Alexandria database"}, "values": {"magnetic_order": "none", "kind_of_order_is_decided_in_this_method": true, "net_moment_μB_per_formula_unit": 0.0}, "ground_state": {"method": "r²SCAN", "program": "dft", "energy_above_hull_meV_per_atom": 39}, "notes_on_the_results": {"notes": ["No lower state came from starting with parallel or opposed spins."]}}